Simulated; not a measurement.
{"formula": "RuGa3", "space_group": "P4_2/mnm", "property": "surface energy and band edges", "of": {"face": "(1 0 0)", "terminations": ["2 Ga, with RuGa2 at 1.01 Å beneath it as cut", "RuGa2, with RuGa2 at 1.21 Å beneath it as cut"]}, "method": {"name": "r²SCAN on a slab, with HSE06 for the band edges that are marked so", "program": "dft", "known_error": "In our tests on ten faces, ionisation energies were on average 0.4 eV off in HSE06 and 0.8 in r²SCAN, and up to 1.1 and 1.7 too low (MgO), and seven faces' affinities 0.3 and 0.4 eV off on average, and up to 0.9 and 1.2; the surface energy is untested."}, "notes": ["The band edges given are the crystal's own.", "The surface stress is rough: in our test on one face of a metal, it went from 0.8 to 1.9 N/m with the mesh and the thickness.", "The cut breaks 23.0 Ga–Ga (2.82 to 3.03 Å), 13.8 Ru–Ga (2.43 to 2.57 Å) and 2.3 Ru–Ru (2.92 Å) bonds per nm², for the two new faces together.", "The slab's two sides differ, so its energy and stress are their means, and any pair of numbers is in the order of the terminations.", "The slab is bare and stoichiometric. A learned potential (PET-OMat) chose its cut and starting positions, from which r²SCAN relaxed it, with its middle held. A reconstruction may have been missed.", "The remaining notes are on the crystal's structure and ground state.", "In an intermetallic compound, boride, carbide or silicide of a transition metal, the gap in r²SCAN can be too wide as well as too narrow."], "caution": "Some of these results are doubtful; see the notes after them.", "values": {"mean_surface_energy_J_per_m2": 1.55, "ionisation_energy_eV": [4.48, 4.58], "electron_affinity_eV": [3.9, 4.0], "ionisation_energy_hse06_eV": [4.5, 4.6], "electron_affinity_hse06_eV": [3.7, 3.8], "work_function_eV": [4.27, 4.37], "mean_tensile_surface_stress_averaged_over_directions_N_per_m": 1.1, "outer_atoms_move_out_from_slab_middle_A": [{"Ga": {"least": -0.44, "greatest": 0.59}}, {"Ru": -0.08, "Ga": -0.08}]}, "structure": {"cell": {"a": 6.461, "c": 6.727}, "sites": [["Ru", "4f", 0.1598, 0.1598, 0], ["Ga", "4c", 0, 0.5, 0], ["Ga", "8j", 0.3455, 0.3455, 0.2655]], "relaxed_in": "r²SCAN", "starting_structure": "a measured one from the Crystallography Open Database", "slab": {"atoms": 96, "thickness_A": 19.4, "surface_cell": {"a": 6.46, "b": 13.45, "gamma": 90.0}}}, "ground_state": {"method": "r²SCAN", "program": "dft", "energy_above_hull_meV_per_atom": 0, "magnetic_order": "none"}, "notes_on_the_results": {"notes": ["Relaxing forms new Ga–Ga bonds of 2.52 Å in place of severed ones, and doubles the face's cell.", "It moves Ga atoms by up to 1.7 Å, so the values are of a face that has rearranged, and may no longer end as it was cut.", "The slab has no gap, because its faces have states of their own or charge passes between them. Moments or a larger reconstruction could open a gap and lower the energy.", "The band edges in HSE06 rest on its gap for the crystal, of 0.80 eV. In our tests on eight semiconductors of Ru or Ir, HSE06's gaps were 0.3 eV wider than measured on average, and r²SCAN's were the nearer in six.", "HSE06 was run on a mesh that is coarse for a slab with no gap, so its band edges are less sure.", "Another cut of this face gives 1.57 J/m²."]}, "run_times": {"this_property": ["The learned potential PET-OMat, first guess at the structure, which DFT may not use (16 atoms): 9 s on 4 vCPUs (AMD EPYC).", "The learned potential PET-OMat, screening and relaxations of candidate slabs, 3 runs (at most 128 atoms): from 49 s (1 face) to 6.5 min (13 faces) on 16 vCPUs, summing to 10 min.", "r²SCAN single point, 27 runs: from 12 s (32 atoms, 75 k-points) to 8.6 min (160 atoms, 24 k-points, cell with vacuum) on 16 vCPUs, summing to 65 min.", "r²SCAN single point, 3 runs: from 13 s (16 atoms, 5×5×5 k-mesh) to 46 s (32 atoms, 16 k-points, cell with vacuum) on 4 vCPUs (AMD EPYC), summing to 98 s.", "r²SCAN single point, 4 runs: from 17 s (16 atoms, 648 k-points) to 2.2 min (96 atoms, 24 k-points, cell with vacuum) on 16 vCPUs (AMD EPYC), summing to 4.4 min.", "r²SCAN single point (32 atoms, 432 k-points): 5 s on one H100 GPU.", "r²SCAN relaxation in a fixed cell (48 atoms, 9 k-points, cell with vacuum, 9 steps): 6.4 min on 4 vCPUs (Intel Xeon).", "r²SCAN relaxation in a fixed cell (48 atoms, 16 k-points, cell with vacuum, 6 steps): 50 s on 16 vCPUs (AMD EPYC).", "r²SCAN relaxation in a fixed cell, 2 runs (96 atoms, cell with vacuum): 7 s (6 k-points, 9 steps) and 8 s (12 k-points, 6 steps) on one H100 GPU.", "r²SCAN relaxation in a fixed cell, 14 runs (cell with vacuum): from 37 s (32 atoms, 16 k-points, 8 steps) to 8.4 min (96 atoms, 18 k-points, 8 steps) on 16 vCPUs (AMD EPYC), summing to 49 min.", "HSE06 single point with band energies (16 atoms, 54 k-points, bands at 5 k-points): 33 s on 16 vCPUs (AMD EPYC).", "r²SCAN single point with band energies, 2 runs (16 atoms, bands at 1 k-point): 10 s (5×5×5 k-mesh) and 11 s (54 k-points) on 4 vCPUs (AMD EPYC).", "HSE06 single point, 5 runs (cell with vacuum): from 2.3 min (32 atoms, 16 k-points) to 13 min (64 atoms, 8 k-points) on 16 vCPUs (AMD EPYC), summing to 43 min.", "Together these used 47 vCPU-hours and 20 s of an H100.", "These runs were for 6 cuts of its faces together."]}}